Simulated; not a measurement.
{"formula": "K3Ni2SbO6", "space_group": "C2/m", "property": "refractive index and optical absorption", "method": {"name": "r²SCAN+U by independent particles, moved to HSE06's gap, without excitons, local fields, phonons or spin–orbit coupling", "program": "dft", "known_error": "We have no test on magnets, and in our tests on 54 other crystals with direct gaps over 1.2 eV, it missed the refractive index measured below the gap by 3% on average."}, "notes": ["In a magnet one shift for all transitions is crude, and those within an ion's own shell, which colour many such crystals, are missing. If p, d or f levels of Sb form a band edge, spin–orbit coupling mixes them, which can brighten a weak or forbidden transition, though not one that parity forbids, and can shrink the spread between polarisations.", "The onsets share the error of HSE06's gap. In our tests on 44 magnetic insulators of 3d metals, HSE06 missed the measured gap, mostly an edge of absorption, by 0.7 eV on average, and was usually too wide.", "The remaining notes are on the crystal's structure and ground state.", "In our tests on oxides of divalent Mn or Ni, the gap in r²SCAN with a U was mostly too narrow, by up to 1.8 eV.", "r²SCAN+U can choose the wrong magnetic order, or give one to a crystal that really has none."], "structure": {"cell": {"a": 5.433, "b": 9.419, "c": 6.26, "beta": 106.62}, "sites": [["K", "2a", 0, 0, 0], ["K", "4g", 0, 0.3242, 0], ["Ni", "4h", 0, 0.1664, 0.5], ["Sb", "2d", 0, 0.5, 0.5], ["O", "4i", 0.2442, 0, 0.68], ["O", "8j", 0.2174, 0.3419, 0.6763]], "relaxed_in": "r²SCAN+U (U = 2.4 eV on Ni)", "starting_structure": "a calculated one from the Alexandria database"}, "values": {"refractive_index_at_long_wavelengths": 1.87, "electronic_permittivity": 3.48, "refractive_index_at_589_nm": 1.9, "refractive_index_at_589_nm_by_polarisation": {"perpendicular to the ab plane": 1.84, "at 27° from a": 1.92, "at 27° from b": 1.93}, "birefringence_at_long_wavelengths": 0.074, "birefringence_at_589_nm": 0.083, "abbe_number": 37, "onset_of_direct_absorption_at_1_per_μm_eV": 5.03, "onset_above_band_gap_eV": 0.8, "onset_of_direct_absorption_at_10_per_μm_eV": 5.22, "direct_absorption_at_589_nm_per_μm": 0, "efficiency_of_an_ideal_solar_cell_0.5_μm_thick_by_direct_absorption_percent": 0.0}, "ground_state": {"method": "r²SCAN+U", "program": "dft", "energy_above_hull_meV_per_atom": 8, "magnetic_order": "antiferromagnetic"}, "notes_on_the_results": {"notes": ["Every transition is moved up by 0.97 eV, which makes the least direct gap 4.28 eV, as in HSE06. The band gap in HSE06 is 4.23 eV, and without phonons nothing is absorbed between the two.", "The transition across r²SCAN+U's least direct gap is forbidden or nearly so: its Kane energy 2|p|²/m is under 0.01 eV. The first transition at that point whose mean Kane energy is 1 eV or more lies 0.83 eV higher.", "Direct absorption that is under 1 per μm, but can still matter in a thick piece, begins at the least direct gap of 4.28 eV.", "Some polarisation reaches 1 per μm at 4.98 eV, and at 5.14 eV all of them do, a spread of 0.16 eV. The first polarisation lies at 31° from b and the last nearly perpendicular to the ab plane, 84° apart.", "Up to 11 eV, the mean ε₂, smoothed by 0.1 eV, has 6 peaks, of which the lowest in energy and the most prominent are 1.4 at 5.4 eV, 3.1 at 6.1 eV, 3.1 at 6.7 eV and 3.7 at 9.6 eV."]}, "run_times": {"this_property": ["HSE06 single point with band energies (24 atoms, 18 k-points, bands at 6 k-points, spin-polarised): 47 s on 16 vCPUs (Intel Xeon).", "r²SCAN+U single point with independent-particle optics (24 atoms, 144 k-points, 202 bands, k·p interpolation between the k-points, spin-polarised): 3.1 min on 16 vCPUs (Intel Xeon).", "r²SCAN+U single point with independent-particle optics (24 atoms, 144 k-points, 1 k-point for the optics, 57 empty bands, spin-polarised): 97 s on 16 vCPUs (Intel Xeon).", "Together these used 88 vCPU-minutes."]}}